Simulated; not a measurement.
{"formula": "Ba2GdCl7", "space_group": "P2_1/c", "property": "lattice thermal conductivity", "of": {"temperature_K": 600}, "method": {"name": "the phonons' Boltzmann equation with three-phonon, four-phonon and isotope scattering but none by spins, and wave-like tunnelling between branches, on forces from r²SCAN+rVV10", "program": "The DFT code, phono3py 4.13 and FourPhonon 1.3, with our own scripts for the force constants", "known_error": "In our tests near 300 K, some in PBEsol, crystals that were too anharmonic for this method or had imaginary modes came out at 0.3 to 4 times the measured value."}, "notes": ["The forces are those of the ferromagnetic state that was calculated, at 0 K. Heat that the spins carry is left out, and so is their scattering of phonons. That scattering would lower the lattice's part, above all where the spins are disordered. In our test at 300 K, MnF₂, MnO and MnTe, and NiO and Fe₂O₃ with a U, came out at 0.7 to 1.4 times their measured conductivities, but Cr₂O₃ at 3.4 times.", "An element's sites are numbered in the order in which the structure lists them.", "Wavevectors q are in the reciprocal axes of the conventional cell.", "The remaining notes are on the crystal's structure and ground state.", "The gap of a halide in r²SCAN+rVV10 is typically 25 to 35% too narrow, by our tests.", "r²SCAN+rVV10 can choose the wrong magnetic order, or give one to a crystal that really has none."], "caution": "Some of these results are doubtful; see the notes after them.", "structure": {"cell": {"a": 6.763, "b": 15.57, "c": 10.53, "beta": 90.66}, "sites": [["Ba", "4e", 0.2361, 0.0616, 0.3248], ["Ba", "4e", 0.2369, 0.7209, 0.4486], ["Gd", "4e", 0.2825, 0.1266, 0.7839], ["Cl", "4e", 0.0087, 0.242, 0.305], ["Cl", "4e", 0.0104, 0.1044, 0.5843], ["Cl", "4e", 0.2077, 0.5433, 0.2873], ["Cl", "4e", 0.2171, 0.143, 0.0361], ["Cl", "4e", 0.3582, 0.57, 0.6221], ["Cl", "4e", 0.4954, 0.6036, 0.9297], ["Cl", "4e", 0.4963, 0.727, 0.2014]], "relaxed_in": "r²SCAN+rVV10", "starting_structure": "a measured one from the Crystallography Open Database"}, "values": {"conductivity_W_per_m_K": null}, "ground_state": {"method": "r²SCAN+rVV10", "program": "dft", "energy_above_hull_meV_per_atom": 0, "magnetic_order": "ferromagnetic", "kind_of_order_is_decided_in_this_method": false}, "notes_on_the_results": {"notes": ["The conductivity isn't settled, since at 600 K the calculated widths of its phonons are on average 12.9% of their frequencies, and we trust this perturbation theory only up to 8%. The fitted force constants give no imaginary phonon.", "The solution itself came to 0.46 W/(m K), as a mean over directions. That and the figures below may be far off, and count as no values. In our tests, crystals that were too anharmonic mostly came out at 0.4 to 0.9 times their measured conductivities, but CuI at 4 times. The force constants were fitted to the forces in 70 randomly displaced supercells, with Born charges found by perturbation theory with PBEsol, on the crystal as relaxed in that.", "By direction, the solution came to 0.46 W/(m K) along a, 0.44 along b and 0.48 along c, and its principal values are 0.44, 0.45 and 0.50. The lowest lies along b.", "The heat capacity is 1.48 MJ/(m³ K). In displacements as large as classical thermal motion's, the cubic forces are 29% of the harmonic ones. The strongest bonds set that figure, which says little of a loosely held atom. Over all the modes, most of which carry little heat, the phonons' widths are on average 12.9% of their frequencies. Four-phonon collisions make 21% of the scattering of those that carry the heat.", "Half of the heat is carried by phonons below 28 cm⁻¹, and nine tenths below 137, in a spectrum that reaches 263. Half is carried by free paths of over 5.4 nm, in modes that hold 0.48% of the heat capacity. Half is carried by phonons that are faster than 1.8 km/s, and half by those that live longer than 2.5 ps. These medians follow whichever modes still carry the heat, so more scattering can raise them.", "By frequency, in steps of 20 cm⁻¹ from zero, the shares of the heat are 29, 40, 10, 5, 3, 2, 2, 2, 2 and 2%, with 4% above 200. By branch, counted from the lowest at each wavevector, the first 6 carry 17, 29, 10, 6, 7 and 2%, and the other 114 together 29%.", "These are the 8 modes with the largest shares of the heat on this mesh of 105 wavevectors, each with its number of equivalent wavevectors, its frequency, speed and lifetime, and their joint share: branch 3 at q = (0, 0, 1/5), ×2, 24 cm⁻¹, 3.7 km/s, 5.2 ps, 4.9%; branch 2 at q = (0, 1/3, 0), ×2, 15 cm⁻¹, 2.1 km/s, 12 ps, 4.8%; branch 2 at q = (1/7, 0, 0), ×2, 14 cm⁻¹, 2.0 km/s, 13 ps, 4.2%; branch 1 at q = (0, 0, 1/5), ×2, 13 cm⁻¹, 2.0 km/s, 14 ps, 4.0%; branch 2 at q = (0, 0, 1/5), ×2, 13 cm⁻¹, 2.1 km/s, 12 ps, 3.7%; branch 2 at q = (0, 1/3, 1/5), ×4, 19 cm⁻¹, 2.0 km/s, 5.8 ps, 3.1%; branch 5 at q = (0, 1/3, 1/5), ×4, 37 cm⁻¹, 3.4 km/s, 1.9 ps, 2.9%; branch 2 at q = (1/7, 1/3, 0), ×4, 20 cm⁻¹, 2.0 km/s, 4.8 ps, 2.6%. The modes nearest Γ also stand for the longer waves that the mesh misses, so their shares, and those of the lowest frequencies, depend on the mesh. The four-phonon rates are sampled at random, so the lifetime and share of a mode that is scattered mostly that way can be far off.", "It would be 11% higher without four-phonon scattering, the same with one isotope of each element, and the same by relaxation times. Tunnelling between modes gives 64% of it, or 0.30 W/(m K), which is left out of the shares of the heat above. Our own correction for the longest sound waves, which phono3py's mesh samples poorly, gives 7% of the conductivity. In grains of 100 nm, whose walls scatter every phonon, it is 0.45 W/(m K), or 98% as much. That includes 0.30 W/(m K) of tunnelling, which was calculated again with the walls' scattering added to the modes' widths. Of the heat in those grains, tunnelling aside, half is carried below 29 cm⁻¹ and nine tenths below 146, and the lowest three branches carry 53%. With tunnelling, the conductivity within such a grain is 0.45 W/(m K) along a, 0.43 along b and 0.46 along c. Tunnelling isn't calculated again for the mean values without four-phonon scattering and with one isotope of each element, but is held at 0.30 W/(m K).", "By the fitted force constants, the lowest optical mode at Γ is 34 cm⁻¹, moving the atoms mostly along a, with 43% of its kinetic energy on Ba (35% on Ba1), 42% on Cl (16% on Cl4) and 15% on Gd; and the lowest mode of the waves that double the cell, at q = (0, 1/2, 0), is 20 cm⁻¹, with 42% of its kinetic energy on Ba (23% on Ba1 and 19% on Ba2), 35% on Cl and 23% on Gd. Under 40 cm⁻¹ the fit can be off by tens of cm⁻¹, and can hide a weak instability. A mode can be low because its atoms are heavy, so these shares needn't show which atom is held most loosely.", "At 600 K its phonons are strongly damped. Heat then also shifts their frequencies, which is left out, and can change the value by a third or more.", "A separate calculation of its harmonic spectrum, by frozen waves, found no imaginary mode at its own wavevectors.", "The remaining notes are on the crystal's structure and ground state.", "Learned potentials relaxed some other structures of this formula and put them higher, and DFT didn't calculate them, so one may still be lower.", "The magnetic order is undecided, since the lowest states are too close to rank with confidence."]}, "run_times": {"this_property": ["Drawing of randomly displaced supercells: 5 s on 4 vCPUs (AMD EPYC).", "r²SCAN+rVV10 single point, 74 runs (spin-polarised): from 24 s (120 atoms, 1 k-point) to 2.7 min (200 atoms, 2 k-points) on 16 vCPUs, summing to 76 min.", "PBEsol single point, 2 runs (40 atoms, spin-polarised): 17 s (12 k-points) and 35 s (36 k-points) on 16 vCPUs (AMD EPYC).", "PBEsol relaxation (40 atoms, 12 k-points, spin-polarised, 5 steps): 21 s on 16 vCPUs (AMD EPYC).", "PBEsol single point with band energies, 2 runs (40 atoms, 36 k-points, spin-polarised): 39 s (bands at 25 k-points) and 69 s (bands at 36 k-points) on 16 vCPUs (AMD EPYC).", "PBEsol DFPT permittivity and Born charges with their ground state (40 atoms, 16 k-points, further k-points of its own for the field's response, spin-polarised): 2.8 min on 16 vCPUs (AMD EPYC).", "phono3py and FourPhonon, phonon Boltzmann transport with three-phonon scattering and randomly sampled four-phonon processes, after a fit of force constants to given forces (40 atoms, 105 three-phonon q-points): 17 min on 16 vCPUs (AMD EPYC).", "Together these used 26 vCPU-hours."]}}